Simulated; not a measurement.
{"formula": "LiCa2YSe4", "space_group": "P2/m", "property": "refractive index and optical absorption", "method": {"name": "r²SCAN by independent particles, moved to HSE06's gap, without excitons, local fields, phonons or spin–orbit coupling", "program": "dft", "known_error": "In our tests on 54 crystals with direct gaps over 1.2 eV, it missed the refractive index measured below the gap by 3% on average, while Abbe numbers were about a quarter too high, and absorption near the edge was often only half the measured."}, "notes": ["The onsets share the error of HSE06's gap. In our tests on 150 semiconductors to which it gave 1 to 4 eV, HSE06 missed the measured gap by 0.3 eV on average, and was up to about 1 eV too narrow in ionic ones.", "The remaining notes are on the crystal's structure and ground state.", "The gap in r²SCAN is typically 20 to 30% too narrow, by our tests."], "caution": "Some of these results are doubtful; see the notes after them.", "structure": {"cell": {"a": 7.086, "b": 4.14, "c": 7.104, "beta": 108.75}, "sites": [["Li", "1a", 0, 0, 0], ["Ca", "1f", 0, 0.5, 0.5], ["Ca", "1g", 0.5, 0, 0.5], ["Y", "1e", 0.5, 0.5, 0], ["Se", "2m", 0.252, 0, 0.7612], ["Se", "2n", 0.2511, 0.5, 0.2429]], "relaxed_in": "r²SCAN", "starting_structure": "a calculated one from the Alexandria database"}, "values": {"refractive_index_at_long_wavelengths": 2.35, "electronic_permittivity": 5.54, "refractive_index_at_589_nm": 2.5, "refractive_index_at_589_nm_by_polarisation": {"at 45° from a": 2.46, "along b": 2.49, "at 26° from c": 2.55}, "birefringence_at_long_wavelengths": 0.066, "birefringence_at_589_nm": 0.084, "abbe_number": null, "onset_of_direct_absorption_at_1_per_μm_eV": 3.37, "onset_above_band_gap_eV": 1.26, "onset_of_direct_absorption_at_10_per_μm_eV": 3.55, "direct_absorption_at_589_nm_per_μm": 0, "efficiency_of_an_ideal_solar_cell_0.5_μm_thick_by_direct_absorption_percent": 2.9}, "ground_state": {"method": "r²SCAN", "program": "dft", "energy_above_hull_meV_per_atom": 30, "magnetic_order": "none"}, "notes_on_the_results": {"notes": ["Every transition is moved up by 0.45 eV, which makes the least direct gap 2.11 eV, as in HSE06. That is also its band gap.", "The transition across r²SCAN's least direct gap, at Γ, is weak: its Kane energy 2|p|²/m is 0.04 eV, as a mean over polarisations. That is summed over the 2 transitions within about 0.03 eV of the lowest. The first transition at that point whose mean Kane energy is 1 eV or more lies 1.32 eV higher.", "Direct absorption that is under 1 per μm, but can still matter in a thick piece, begins at the least direct gap of 2.11 eV.", "The polarisations' onsets lie close together: their spread, from where one reaches 1 per μm to where all do, is 0.06 eV.", "Up to 9 eV, the mean ε₂, smoothed by 0.1 eV, has peaks of 6.7 at 4.3 eV, 6.2 at 5.2 eV and 8.6 at 6.2 eV.", "The mean index rises by 0.1257 from 656 to 486 nm, for an Abbe number of 12.0, which doesn't count, since the crystal absorbs at or near those wavelengths.", "Sunlight (AM1.5G) offers 12.3 mA/cm² above the band gap of 2.11 eV, of which a film 500 nm thick on a mirror, with no reflection at its front, absorbs 1.8. With only the radiative loss of a perfect absorber with that gap, a film's efficiency would be 2.9%.", "Spin–orbit coupling, which is left out, narrows the least direct gap by 0.14 eV, and may move the onsets by as much. The absorption at 589 nm could then be much stronger."]}, "run_times": {"this_property": ["HSE06 single point with band energies (8 atoms, 54 k-points, bands at 4 k-points): 31 s on 16 vCPUs (Intel Xeon).", "r²SCAN single point with independent-particle optics (8 atoms, 96 k-points, 24-point k-mesh for the optics, 101 bands, k·p interpolation between the k-points): 72 s on 4 vCPUs (Intel Xeon).", "r²SCAN single point with independent-particle optics (8 atoms, 96 k-points, 1 k-point for the optics, 30 empty bands): 28 s on 4 vCPUs (Intel Xeon).", "Together these used 15 vCPU-minutes."]}}